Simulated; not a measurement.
{"formula": "CoRh2", "space_group": "Cm", "property": "electric field gradients and quadrupole couplings", "method": {"name": "r²SCAN", "program": "dft", "known_error": "In our tests on 74 crystals, none a known magnet or with a U, 83 quadrupole couplings lay typically 10% from the measured ones, but small ones can be far off, and in four salts with nearly degenerate d orbitals Fe's Mössbauer splittings were mostly 1.6 to 3 times too large."}, "notes": ["The gradients are for atoms at rest. Vzz is the tensor's principal value of largest size. A coupling is the size of eQVzz/h, for the isotope's tabulated quadrupole moment Q (Stone, IAEA, INDC(NDS)-0833, 2021). A site's number counts its element's sites in the structure's order.", "The gradients are those of the magnetic state, whose order, uneven filling of the orbitals or slight distortion can give a site a gradient or an asymmetry that the structure's symmetry forbids. Where it makes a site's atoms differ, the largest is given. An NQR line leaves out the hyperfine field of that order, which would split it.", "The remaining notes are on the crystal's structure and ground state.", "r²SCAN puts the magnetic metals Cr, Fe and Co too low in energy beside many of their compounds, so one that has been made can seem unstable, most of all where that element is among its competing phases.", "r²SCAN can give a metal moments that are too large, or that the real one lacks, and can choose the wrong order."], "caution": "Some of these results are doubtful; see the notes after them.", "structure": {"cell": {"a": 9.619, "b": 2.666, "c": 6.294, "beta": 104.22}, "sites": [["Co", "2a", 0, 0, 0], ["Co", "2a", 0.3351, 0, 0.678], ["Rh", "2a", 0.053, 0, 0.6241], ["Rh", "2a", 0.3935, 0, 0.2823], ["Rh", "2a", 0.6698, 0, 0.3403], ["Rh", "2a", 0.7261, 0, 0.9471]], "relaxed_in": "r²SCAN", "starting_structure": "a calculated one from the Alexandria database"}, "values": {"sites": {"Co1": {"Vzz_1e21_V_per_m2": -1.38, "asymmetry": 0.86, "Vzz_axis": "at 31° to its shortest bond (to Rh)", "isotope": "59Co", "quadrupole_coupling_size_MHz": 14.0, "highest_NQR_line_MHz": 2.77}, "Co2": {"Vzz_1e21_V_per_m2": -0.74, "asymmetry": 0.59, "Vzz_axis": "at 32° to its shortest bond (to Rh)", "isotope": "59Co", "quadrupole_coupling_size_MHz": 7.54, "highest_NQR_line_MHz": 1.56}, "Rh1": {"Vzz_1e21_V_per_m2": -2.12, "asymmetry": 0.16}, "Rh2": {"Vzz_1e21_V_per_m2": -3.04, "asymmetry": 0.31}, "Rh3": {"Vzz_1e21_V_per_m2": -3.09, "asymmetry": 0.83}, "Rh4": {"Vzz_1e21_V_per_m2": -2.47, "asymmetry": 0.09}}}, "ground_state": {"method": "r²SCAN", "program": "dft", "energy_above_hull_meV_per_atom": 40, "magnetic_order": "ferromagnetic"}, "notes_on_the_results": {"notes": ["By Löwdin's projections, Co1's d orbitals hold 7.61 electrons, and dxy + dx²−y² − (dxz + dyz)/2 − dz² is +0.03, with z along the axis of Vzz; Co2's d orbitals hold 7.61 electrons, and dxy + dx²−y² − (dxz + dyz)/2 − dz² is +0.04, with z along the axis of Vzz. These counts move charge from anions to cations, so they compare only between sites with like neighbours, and to about 0.03 electron. A positive imbalance makes Vzz more positive, but uneven p orbitals, which aren't counted, often outweigh it.", "At Rh1, Rh2, Rh3 and Rh4, a coarser mesh of k-points may change the gradient by up to a quarter, or by 0.04 × 10²¹ V/m² where it is small.", "Where the asymmetry is near 1, Vzz's sign and axis say little.", "The remaining notes are on the crystal's structure and ground state.", "The ground state leaves out spin–orbit coupling, which is strong on Rh, and can change or remove the moments, and with them the order and any gap."]}, "run_times": {"this_property": ["r²SCAN single point with electric field gradients, 2 runs (6 atoms, spin-polarised): 2.5 min (2,700 k-points) and 4.2 min (5,670 k-points) on 16 vCPUs.", "r²SCAN single point (6 atoms, 1,152 k-points, spin-polarised): 85 s on 16 vCPUs (AMD EPYC).", "Together these used 2.2 vCPU-hours."]}}